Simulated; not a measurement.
{"property": "XPS core-level shifts at a defect", "host": "hexagonal La₂O₃", "formula": "La2O3", "space_group": "P-3m1", "defect": "Si on a site of La next to Sr on a site of La", "symbol": "Si_La–Sr_La(0)", "charge": 0, "series": ["Core-level shifts of Si in hexagonal La₂O₃", "Core-level shifts of Sr in hexagonal La₂O₃", "Core-level shifts of the host's atoms around a guest on a site of La next to Sr on a site of La in hexagonal La₂O₃"], "method": "Every value is calculated by DFT, and not measured, in the plane-wave PAW program VASP 6.6.1. The cell has 120 sites, on a lattice from r²SCAN in our DFT code, with one mean-value k-point, a cutoff of 410 eV and the PAW files La, O, Si_GW and Sr_sv. The start is the lowest state of this charge in an earlier search of many sites, shapes and spins, in r²SCAN and HSE06. Its relaxation is in the meta-GGA r²SCAN, as a closed shell. That state's bonds, charges and core levels are used to choose at most three atoms, within 5.5 Å of the defect. On that structure, r²SCAN, the screened hybrid HSE06 and the GGA PBEsol give each one's binding energy as the difference of two total energies (ΔSCF), without and with a whole core hole. Its electron leaves the cell, the valence electrons relax, and the atoms and the other core electrons are held. The hole has no spin, and there is no spin–orbit coupling. Such an energy holds a constant of the PAW file, so only its shift is given, from a reference in the same supercell. Our own code aligns each cell with the perfect one by its far atoms' core levels, and takes out the potential of a charged defect's images, as Kumagai and Oba's point charges (Phys. Rev. B 89, 195205) in the crystal's calculated static permittivity. Bader charges are from critic2, with the smooth valence density summed in the whole density's basins, so they can differ from all-electron ones. The warm-ups start from neutral atoms' density, which in a charged cell draws a harmless warning from VASP's mixer (BRMIX).", "definitions": "A positive shift is to a higher binding energy. It's that between two peaks of one sample, with one Fermi level, in the limit of few defects. A defect that moves the Fermi level also moves all the peaks together, which isn't counted. A charged defect's own potential is counted, with no screening by free carriers or by a nearby defect of the other sign. The initial-state part is from the Kohn–Sham core level in the ground state, and the screening part is the rest, which is negative where the electrons screen the hole better than at the reference. The final state is the one that an SCF with a closed shell reached, and there are no satellites, widths or intensities. Few atoms lie beside a dilute defect, so a shift doesn't show that its peak could be seen. A small v is a vacancy.", "lab_check": "This method missed its lab check, whose mark was a mean miss of 25%. On 36 shifts of a host's atom with one or two known bonds changed, r²SCAN's mean miss was 0.63 eV, or 56% of the measured shifts' mean size (59% in HSE06 and 52% in PBEsol). Of the 34 that were measured at 0.3 eV or more, it gave 33 the right sign and 1 almost no shift, but it gave the smaller shift of Si–H in silicon the wrong sign. All are lines of O, C, Si, Ge or As, so no metal's line was checked, and none was measured at a lone defect in a bulk crystal. They are of the same bond at a surface, at an interface or in a film, where its strain, screening and charge differ. Our shift was too large in 13 of the 14 where our defect was charged (mostly O–H), and too small in 15 of the 22 where it was neutral. On 6 shifts between two forms of a guest, mostly in heavily doped or implanted samples, r²SCAN's mean miss was 2.55 eV (89%), with every sign right. Most of that miss is from two shifts in SiO₂ between forms of opposite charge, which it made about 2.5 times too large.", "known_error": "In our tests in r²SCAN, a cell about twice as large moved 35 shifts at 16 charged defects by a mean 0.02 eV (1.5% of their mean size) and at most 0.08, and 12 shifts at 6 neutral ones by a mean 0.04 eV (6%) and at most 0.15, at a deep defect in silicon. A cutoff of 600 eV with harder PAW files for the light elements moved 20 shifts by a mean 0.01 eV (0.7%). Like atoms' core levels in the perfect cells differ by up to 0.04 eV, and mostly by under 0.01, so a shift of under 0.1 eV means little. Searching 61 defects again, with three times the random moves, found a lower state at 7 of their 183 stable charges (4%).", "notes": ["In our tests on a few gas molecules, the frozen core of this PAW file for Si made Si 2p shifts about 10% larger than all-electron ΔSCF's in PySCF with bonds to F or Cl, and about 20% with bonds to O."], "lines": [{"line": "Si 2p", "atom": "Si1", "which": "the defect's own Si", "neighbours_in_r²SCAN": "4 O at 1.65 to 1.67 Å", "Bader_charge_in_r²SCAN_e": 3.15, "against": "the line of Si_La(+1) in the same crystal", "shift_eV": {"r²SCAN": -0.15, "HSE06": -0.16, "PBEsol": -0.14}, "agreement_between_methods": "The three methods agree on the sign. They span 0.02 eV, or 13% of their mean size.", "parts_in_r²SCAN_eV": {"initial_state": -0.15, "screening": 0.0}, "alignment_and_images_included_in_r²SCAN_eV": -0.17, "reference_sites_in_r²SCAN": [{"neighbours": "4 O at 1.65 to 1.68 Å", "Bader_charge_e": 3.15}]}, {"line": "Sr 3d", "atom": "Sr2", "which": "the defect's own Sr", "neighbours_in_r²SCAN": "7 O at 2.41 to 2.90 Å", "Bader_charge_in_r²SCAN_e": 1.58, "against": "the line of Sr_La(-1) in the same crystal", "shift_eV": {"r²SCAN": 0.24, "HSE06": 0.26, "PBEsol": 0.22}, "agreement_between_methods": "The three methods agree on the sign. They span 0.04 eV, or 17% of their mean size.", "parts_in_r²SCAN_eV": {"initial_state": 0.22, "screening": 0.02}, "alignment_and_images_included_in_r²SCAN_eV": 0.0, "reference_sites_in_r²SCAN": [{"neighbours": "7 O at 2.44 to 2.85 Å", "Bader_charge_e": 1.57}]}, {"line": "O 1s", "atom": "O3", "which": "the O whose bonds the defect changes most, or one of several such, which is on or near a site of its own, 1.6 Å from the nearest part of the defect", "neighbours_in_r²SCAN": "1 Si at 1.65 Å, 2 La at 2.62 to 2.63 Å and 1 Sr at 2.90 Å", "Bader_charge_in_r²SCAN_e": -1.57, "against": "the line of O on the same kind of site in the perfect crystal", "shift_eV": {"r²SCAN": 1.02, "HSE06": 1.01, "PBEsol": 0.88}, "shift_from_the_mean_line_of_all_its_sites_eV": {"r²SCAN": 1.15, "HSE06": 1.14, "PBEsol": 1.01}, "agreement_between_methods": "The three methods agree on the sign. They span 0.14 eV, or 14% of their mean size.", "parts_in_r²SCAN_eV": {"initial_state": 0.38, "screening": 0.64}, "alignment_and_images_included_in_r²SCAN_eV": -0.21, "reference_sites_in_r²SCAN": [{"share": 0.33, "neighbours": "6 La at 2.73 Å", "Bader_charge_e": -1.44, "shift_from_the_mean_eV": -0.26}, {"is_this_atom's": true, "share": 0.67, "neighbours": "4 La at 2.37 to 2.45 Å", "Bader_charge_e": -1.36, "shift_from_the_mean_eV": 0.13}]}], "structure_in_r²SCAN": {"shape": "One Si lies 0.91 Å from a 7-fold site of La, with 4 O at 1.65 to 1.67 Å. One Sr lies on a 7-fold site of La, with 7 O at 2.41 to 2.90 Å. Those two atoms are 3.33 Å apart.", "largest_force_eV_per_Å": 0.03, "triplet_above_the_closed_shell_at_this_structure_and_k_point_eV": 4.28, "nearest_and_most_shifted_atoms": {"columns": "atom, x, y and z (Å from the defect's middle), Bader charge (e), and initial-state shift (eV; La 3d, O 1s, Si 2p and Sr 3d) from its own site in the perfect crystal, or for one of the defect's own atoms from its reference", "rows": ["Si1 1.001 -0.573 1.203 +3.15 -0.15", "Sr2 -1.001 0.573 -1.202 +1.58 +0.22", "O3 -0.381 0.224 1.606 -1.57 +0.38", "O4 1.012 -2.197 1.530 -1.56 +0.49", "O5 2.411 0.235 1.529 -1.56 +0.50", "O6 1.001 -0.573 -0.471 -1.55 +0.49", "O7 -2.893 -0.582 -0.268 -1.38 -0.16", "O8 -0.942 2.806 -0.296 -1.39 -0.15", "O9 -3.025 1.712 -2.534 -1.45 -0.12", "O10 -0.985 -1.842 -2.564 -1.44 -0.10", "O11 1.114 1.752 -2.608 -1.44 -0.03", "La12 3.000 0.579 -1.150 +2.09 +0.06", "La13 0.990 -2.873 -1.170 +2.09 +0.09", "O14 -0.980 0.551 -4.630 -1.37 +0.04", "La15 -2.946 -0.601 -4.005 +2.08 -0.03", "La16 -0.953 2.852 -4.027 +2.08 +0.01", "O17 1.029 2.082 3.701 -1.40 -0.35", "O18 3.309 -1.897 3.703 -1.40 -0.33", "O19 -1.268 -1.933 3.723 -1.40 -0.35", "La20 -0.861 2.757 2.095 +2.11 +0.21"]}, "references": {"Si_La(+1)": "One Si lies 0.91 Å from a 7-fold site of La, with 4 O at 1.65 to 1.68 Å.", "Sr_La(-1)": "One Sr lies on a 7-fold site of La, with 7 O at 2.44 to 2.85 Å."}, "primitive_cell_Å": ["3.9352 0.0000 0.0000", "-1.9676 3.4080 0.0000", "0.0000 0.0000 6.1270"], "supercell_matrix": [[2, 4, 0], [2, -2, 0], [-1, -2, -2]], "nearest_image_Å": 13.6}, "run_times": ["r²SCAN relaxation in VASP, with core levels and a triplet's single point, 3 runs (120 atoms): 2,745 to 5,527 s each on 16 vCPUs (AMD EPYC, Intel Xeon).", "r²SCAN relaxation of the perfect cell in VASP, with core levels (120 atoms): 1,021 s on 16 vCPUs (AMD EPYC).", "r²SCAN single point in VASP, and its Bader charges in critic2, 4 runs (120 atoms): 353 to 1,471 s each on 16 vCPUs (AMD EPYC, Intel Xeon).", "r²SCAN single points without a core hole and with each, in VASP, from a semilocal warm-up, 4 runs (120 atoms): 1,862 to 3,041 s each on 16 vCPUs (AMD EPYC).", "HSE06 single point without a core hole, in VASP, from a semilocal warm-up, 4 runs (120 atoms): 1,589 to 1,800 s each on 16 vCPUs (AMD EPYC, Intel Xeon).", "HSE06 single point with a core hole, in VASP, from a semilocal warm-up, 7 runs (120 atoms): 1,027 to 2,911 s each on 16 vCPUs (AMD EPYC, Intel Xeon).", "PBEsol single points without a core hole and with each, in VASP, from a semilocal warm-up, 4 runs (120 atoms): 431 to 1,007 s each on 16 vCPUs (AMD EPYC).", "PBEsol single point without a core hole, in VASP, from a semilocal warm-up (120 atoms): 292 s on 16 vCPUs (AMD EPYC)."]}